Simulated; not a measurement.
{"pair": "Cd–Ta", "atomic_numbers": [48, 73], "series": ["Short-range repulsion between Cd and another atom", "Short-range repulsion between Ta and another atom"], "about": "The energy of two neutral atoms as they're pushed together, over that of the separate atoms in the same method. It sets how an ion scatters and slows in plasma etching, sputtering and implantation. Each value is that of the lowest electronic state found with the nuclei at rest. A real collision can be too fast to stay in that state, and can eject electrons, and in a solid the neighbours change the last few eV.", "method": "All-electron calculations in PySCF, spin-unrestricted, with scalar relativity (spin-free X2C), Gaussian nuclei, density fitting and no spin–orbit coupling. The basis is Dyall's uncontracted all-electron triple-zeta one, to which we added even-tempered diffuse functions, and d and f functions in its gaps. It has no counterpoise correction. Of the functionals, r²SCAN is the main one, and only ωB97M-V has a term for dispersion.", "search": "At each distance r²SCAN searched the spins and the numbers of filled σ, π, δ and φ orbitals, in the like double-zeta basis, with real orbitals and the symmetry C2v. It moved one electron at a time, tried the neighbouring distances' configurations and orbitals, and tried opposite spins on the two atoms. The other methods ranked up to twelve of its configurations within 2 eV of its lowest, in that basis. Its own lowest few and each of theirs were then run in the triple-zeta basis, where each method gives its lowest. They all start from r²SCAN's orbitals, so they can miss a state that it puts higher or lacks, as where Hartree–Fock would part the two spins further, or slide into another of the same symmetry. No solution's stability was tested, so one may be a saddle point, and too high. For each free atom, up to eight within 2 eV were run in every method. A d-block atom was also run from every high-spin filling of its s and d orbitals, and of their hybrids. Under about 100 eV, Hartree–Fock then made a like search of its own for the pair, and gives the lower of its two results. MP2 and CCSD(T) weren't run on that search's states.", "correlated_methods": "CCSD(T) is unrestricted MP2 in the triple-zeta basis, plus the difference between CCSD(T) and MP2 in the double-zeta one, without its highest empty orbitals. For the pair it's the lowest over the configurations that are lowest in r²SCAN, ωB97M-V or MP2. A run with an amplitude over 0.6 has broken down, and isn't counted, for the pair or for an atom. CCSD(T) also needs the same Hartree–Fock determinant in both bases. So under 100 eV it isn't given where a jump in the difference between their MP2 correlation energies suggests otherwise, as at about 0.2% of points. MP2 and CCSD(T) correlate the outer 37 of the 121 electrons, and are given only at distances where a gap still lies between those and the rest. In MP2 tests of four heavy pairs that freeze shallow shells, that raised the repulsion by up to 4% at 20 to 110 eV, and by up to 16% at a few eV.", "formulas": "ZBL, Kr–C and Molière aren't calculations of this pair. They're the general screened Coulomb formulas that simulators of sputtering and implantation use, with the last two on Firsov's screening length, as in SDTrimSP's manual (Mutzke et al., report IPP 2019-02).", "numerical_checks": "A sample of 89 pairs was searched again, about twice as widely. Atoms with open d shells are the hardest to search, and there is one such atom in 39 of those pairs, and two in 14. Of the sample's 1845 distances, the second search was over 0.05 eV lower at 5 (at worst by 0.08 eV, for Mg–La at 2.2 Å, or 4% of its energy of 2.11 eV), and the first at 4 (at worst by 0.12 eV, for Br–Zr at 2 Å, or 7.1% of its energy of -1.67 eV). At 24 test geometries of 12 pairs, a much finer grid, exact integrals on the same density, and dropping fewer nearly dependent functions each moved r²SCAN's repulsion by at most 0.004 eV, and at most 0.7%.", "lab_check": "This sort of pair hasn't been checked against measurements, which we have only for pairs of noble gases. Pairs of noble gases missed our check against 26 curves of 14 pairs, which were fitted to the scattering of fast beams between 1954 and 1974, and mostly come from one review (Leonas, Sov. Phys. Usp. 15, 266 (1973)). At the middles of those curves, from 0.4 to 78 eV, r²SCAN's closest approach is off by a mean 5.4% (the mark was 5%, the signed mean is +3.7% and the worst 13%), CCSD(T)'s by 5.4% and the ZBL formula's by 9.7%. In its changes between pairs, of a mean 0.61 Å, r²SCAN is off by 21% (the mark was a third), with the right sign in 219 of the 222 over 0.1 Å.", "doubts": ["All the methods lack spin–orbit coupling, which is strong in Ta. In rough tests of six pairs with W, Pt, Pb or Bi (smeared r²SCAN without spin, in the double-zeta basis), it raised the repulsion by 8 to 48% at 2 to 5 eV, and moved it by up to 5% near 35 eV, and by at most 0.6% over 200 eV. So the last few eV are probably too low, and the free atom's spin needn't be the real one's."], "free_atoms_in_r²SCAN": {"Cd": {"spin": 0, "highest_filled_level_eV": -5.84}, "Ta": {"spin": 3, "highest_filled_level_eV": -4.72}}, "energies_eV": [{"distance_Å": 0.4, "r²SCAN": 7840.8, "LDA": 7821.3, "PBE0": 7835.9, "ωB97M-V": 7840.9, "Hartree–Fock": 7846.5, "ZBL": 8595.6, "Kr–C": 7562.4, "Molière": 9119.4}, {"distance_Å": 0.45, "r²SCAN": 5407.8, "LDA": 5393.0, "PBE0": 5404.2, "ωB97M-V": 5408.2, "Hartree–Fock": 5410.5, "MP2": 5413.5, "CCSD(T)": 5413.6, "ZBL": 6062.6, "Kr–C": 5270.7, "Molière": 6605.5}, {"distance_Å": 0.5, "r²SCAN": 3821.6, "LDA": 3809.8, "PBE0": 3819.3, "ωB97M-V": 3822.6, "Hartree–Fock": 3824.6, "ZBL": 4374.2, "Kr–C": 3756.7, "Molière": 4857.3}, {"distance_Å": 0.6, "r²SCAN": 2062.4, "LDA": 2054.2, "PBE0": 2061.4, "ωB97M-V": 2064.2, "Hartree–Fock": 2065.6, "ZBL": 2400.4, "Kr–C": 2012.5, "Molière": 2712.2}, {"distance_Å": 0.7, "r²SCAN": 1179.6, "LDA": 1173.1, "PBE0": 1179.2, "ωB97M-V": 1181.3, "Hartree–Fock": 1184.1, "ZBL": 1388.7, "Kr–C": 1136.9, "Molière": 1560.7}, {"distance_Å": 0.8, "r²SCAN": 689.7, "LDA": 684.9, "PBE0": 689.8, "ωB97M-V": 691.6, "Hartree–Fock": 694.1, "ZBL": 835.8, "Kr–C": 666.9, "Molière": 917.4}, {"distance_Å": 0.9, "r²SCAN": 414.1, "LDA": 410.6, "PBE0": 414.4, "ωB97M-V": 415.9, "Hartree–Fock": 417.8, "MP2": 413.3, "CCSD(T)": 415.3, "ZBL": 519.2, "Kr–C": 402.0, "Molière": 547.9}, {"distance_Å": 1.0, "r²SCAN": 256.6, "LDA": 253.8, "PBE0": 257.0, "ωB97M-V": 258.1, "Hartree–Fock": 259.8, "MP2": 255.6, "CCSD(T)": 257.4, "ZBL": 331.2, "Kr–C": 247.2, "Molière": 331.3}, {"distance_Å": 1.1, "r²SCAN": 163.4, "LDA": 160.9, "PBE0": 163.7, "ωB97M-V": 164.7, "Hartree–Fock": 166.3, "MP2": 162.4, "CCSD(T)": 164.1, "ZBL": 216.2, "Kr–C": 154.2, "Molière": 202.4}, {"distance_Å": 1.2, "r²SCAN": 106.0, "LDA": 103.7, "PBE0": 106.3, "ωB97M-V": 107.2, "Hartree–Fock": 109.0, "MP2": 105.1, "CCSD(T)": 106.7, "ZBL": 144.2, "Kr–C": 97.32, "Molière": 124.7}, {"distance_Å": 1.3, "r²SCAN": 69.63, "LDA": 67.59, "PBE0": 69.97, "ωB97M-V": 70.71, "Hartree–Fock": 72.72, "MP2": 68.9, "CCSD(T)": 70.41, "ZBL": 98.0, "Kr–C": 61.95, "Molière": 77.32}, {"distance_Å": 1.4, "r²SCAN": 46.15, "LDA": 44.33, "PBE0": 46.53, "ωB97M-V": 47.22, "Hartree–Fock": 49.31, "MP2": 45.56, "CCSD(T)": 47.0, "ZBL": 67.76, "Kr–C": 39.72, "Molière": 48.24}, {"distance_Å": 1.5, "r²SCAN": 30.79, "LDA": 29.2, "PBE0": 31.21, "ωB97M-V": 31.89, "Hartree–Fock": 33.91, "MP2": 30.4, "CCSD(T)": 31.71, "ZBL": 47.59, "Kr–C": 25.62, "Molière": 30.25}, {"distance_Å": 1.6, "r²SCAN": 20.63, "LDA": 19.28, "PBE0": 21.08, "ωB97M-V": 21.77, "Hartree–Fock": 23.6, "MP2": 20.46, "CCSD(T)": 21.6, "ZBL": 33.89, "Kr–C": 16.6, "Molière": 19.06}, {"distance_Å": 1.8, "r²SCAN": 9.239, "LDA": 8.245, "PBE0": 9.67, "ωB97M-V": 10.37, "Hartree–Fock": 11.75, "MP2": 9.376, "CCSD(T)": 10.23, "ZBL": 17.82, "Kr–C": 7.058, "Molière": 7.648}, {"distance_Å": 2.0, "r²SCAN": 3.919, "LDA": 3.181, "PBE0": 4.288, "ωB97M-V": 4.97, "Hartree–Fock": 5.966, "MP2": 4.18, "CCSD(T)": 4.848, "ZBL": 9.737, "Kr–C": 3.039, "Molière": 3.108}, {"distance_Å": 2.2, "r²SCAN": 1.394, "LDA": 0.851, "PBE0": 1.702, "ωB97M-V": 2.142, "Hartree–Fock": 2.931, "MP2": 1.738, "CCSD(T)": 2.099, "ZBL": 5.477, "Kr–C": 1.322, "Molière": 1.276}, {"distance_Å": 2.4, "r²SCAN": 0.231, "LDA": -0.239, "PBE0": 0.504, "ωB97M-V": 0.787, "Hartree–Fock": 1.356, "MP2": 0.621, "CCSD(T)": 0.757, "ZBL": 3.148, "Kr–C": 0.58, "Molière": 0.528}, {"distance_Å": 2.6, "r²SCAN": -0.292, "LDA": -0.67, "PBE0": -0.04, "ωB97M-V": 0.17, "Hartree–Fock": 0.614, "MP2": 0.18, "CCSD(T)": 0.136, "ZBL": 1.838, "Kr–C": 0.256, "Molière": 0.22}, {"distance_Å": 2.8, "r²SCAN": -0.429, "LDA": -0.769, "PBE0": -0.262, "ωB97M-V": -0.089, "Hartree–Fock": 0.29, "MP2": -0.02, "CCSD(T)": -0.116, "ZBL": 1.086, "Kr–C": 0.114, "Molière": 0.092}], "closest_approach": {"about": "The turning point of a head-on collision with that energy in the centre-of-mass frame, by interpolating each method's energies.", "values": [{"energy_eV": 1, "distance_Å": {"r²SCAN": 2.252, "LDA": 2.181, "PBE0": 2.298, "ωB97M-V": 2.357, "Hartree–Fock": 2.477, "MP2": 2.311, "CCSD(T)": 2.351, "ZBL": 2.832, "Kr–C": 2.268, "Molière": 2.255}, "formulas'_errors_in_%_of_r²SCAN's_distance": {"ZBL": 25.7, "Kr–C": 0.7, "Molière": 0.1}, "of_the_methods_but_Hartree–Fock": {"spread_in_%_of_r²SCAN's_distance": 7.8, "against_ZBL": "all stop the atoms closer together"}}, {"energy_eV": 3, "distance_Å": {"r²SCAN": 2.057, "LDA": 2.011, "PBE0": 2.081, "ωB97M-V": 2.123, "Hartree–Fock": 2.194, "MP2": 2.078, "CCSD(T)": 2.118, "ZBL": 2.418, "Kr–C": 2.003, "Molière": 2.008}, "formulas'_errors_in_%_of_r²SCAN's_distance": {"ZBL": 17.5, "Kr–C": -2.6, "Molière": -2.4}, "of_the_methods_but_Hartree–Fock": {"spread_in_%_of_r²SCAN's_distance": 5.5, "against_ZBL": "all stop the atoms closer together"}}, {"energy_eV": 10, "distance_Å": {"r²SCAN": 1.781, "LDA": 1.756, "PBE0": 1.791, "ωB97M-V": 1.81, "Hartree–Fock": 1.847, "MP2": 1.784, "CCSD(T)": 1.806, "ZBL": 1.991, "Kr–C": 1.718, "Molière": 1.741}, "formulas'_errors_in_%_of_r²SCAN's_distance": {"ZBL": 11.8, "Kr–C": -3.5, "Molière": -2.2}, "of_the_methods_but_Hartree–Fock": {"spread_in_%_of_r²SCAN's_distance": 3.1, "against_ZBL": "all stop the atoms closer together"}}, {"energy_eV": 30, "distance_Å": {"r²SCAN": 1.506, "LDA": 1.494, "PBE0": 1.51, "ωB97M-V": 1.516, "Hartree–Fock": 1.533, "MP2": 1.503, "CCSD(T)": 1.514, "ZBL": 1.637, "Kr–C": 1.464, "Molière": 1.502}, "formulas'_errors_in_%_of_r²SCAN's_distance": {"ZBL": 8.7, "Kr–C": -2.8, "Molière": -0.3}, "of_the_methods_but_Hartree–Fock": {"spread_in_%_of_r²SCAN's_distance": 1.5, "against_ZBL": "all stop the atoms closer together"}}, {"energy_eV": 100, "distance_Å": {"r²SCAN": 1.214, "LDA": 1.209, "PBE0": 1.214, "ωB97M-V": 1.216, "Hartree–Fock": 1.221, "MP2": 1.212, "CCSD(T)": 1.215, "ZBL": 1.295, "Kr–C": 1.194, "Molière": 1.246}, "formulas'_errors_in_%_of_r²SCAN's_distance": {"ZBL": 6.7, "Kr–C": -1.6, "Molière": 2.7}, "of_the_methods_but_Hartree–Fock": {"spread_in_%_of_r²SCAN's_distance": 0.7, "against_ZBL": "all stop the atoms closer together"}}, {"energy_eV": 300, "distance_Å": {"r²SCAN": 0.967, "LDA": 0.965, "PBE0": 0.967, "ωB97M-V": 0.968, "Hartree–Fock": 0.969, "MP2": 0.966, "CCSD(T)": 0.968, "ZBL": 1.023, "Kr–C": 0.96, "Molière": 1.02}, "formulas'_errors_in_%_of_r²SCAN's_distance": {"ZBL": 5.8, "Kr–C": -0.7, "Molière": 5.5}, "of_the_methods_but_Hartree–Fock": {"spread_in_%_of_r²SCAN's_distance": 0.3, "against_ZBL": "all stop the atoms closer together"}}, {"energy_eV": 1000, "distance_Å": {"r²SCAN": 0.73, "LDA": 0.729, "PBE0": 0.73, "ωB97M-V": 0.731, "Hartree–Fock": 0.731, "ZBL": 0.764, "Kr–C": 0.724, "Molière": 0.784}, "formulas'_errors_in_%_of_r²SCAN's_distance": {"ZBL": 4.6, "Kr–C": -0.9, "Molière": 7.3}, "of_the_methods_but_Hartree–Fock": {"spread_in_%_of_r²SCAN's_distance": 0.2, "against_ZBL": "all stop the atoms closer together"}}, {"energy_eV": 3000, "distance_Å": {"r²SCAN": 0.538, "LDA": 0.537, "PBE0": 0.538, "ωB97M-V": 0.538, "Hartree–Fock": 0.538, "ZBL": 0.562, "Kr–C": 0.535, "Molière": 0.582}, "formulas'_errors_in_%_of_r²SCAN's_distance": {"ZBL": 4.5, "Kr–C": -0.5, "Molière": 8.3}, "of_the_methods_but_Hartree–Fock": {"spread_in_%_of_r²SCAN's_distance": 0.1, "against_ZBL": "all stop the atoms closer together"}}]}, "momentum_transfer_cross_section": {"about": "The classical scattering integral of 1 − cos θ over the impact area, at that energy in the centre-of-mass frame, by our own quadrature. A calculated curve counts only where it's positive, so the pair's attraction is left out. The nuclear stopping is the energy that the moving atom loses to one at rest, integrated over the impact area, and so is that area times half its loss in a head-on collision. It's for the elements' mean masses, and leaves out electronic stopping.", "values": [{"energy_eV": 100, "area_Å²": {"r²SCAN": 5.29, "LDA": 5.24, "PBE0": 5.3, "ωB97M-V": 5.31, "Hartree–Fock": 5.37, "MP2": 5.26, "CCSD(T)": 5.3, "ZBL": 6.04, "Kr–C": 5.06, "Molière": 5.44}, "formulas'_errors_in_%_of_r²SCAN's_area": {"ZBL": 14.3, "Kr–C": -4.4, "Molière": 2.8}, "nuclear_stopping": {"Cd on Ta": {"energy_in_the_laboratory_eV": 162, "eV_Å²": {"r²SCAN": 405.0, "ZBL": 463.0}}, "Ta on Cd": {"energy_in_the_laboratory_eV": 261, "eV_Å²": {"r²SCAN": 653.0, "ZBL": 746.0}}}}, {"energy_eV": 300, "area_Å²": {"r²SCAN": 3.42, "LDA": 3.4, "PBE0": 3.42, "ωB97M-V": 3.43, "Hartree–Fock": 3.43, "MP2": 3.41, "CCSD(T)": 3.42, "ZBL": 3.84, "Kr–C": 3.35, "Molière": 3.73}, "formulas'_errors_in_%_of_r²SCAN's_area": {"ZBL": 12.2, "Kr–C": -2.0, "Molière": 9.1}, "nuclear_stopping": {"Cd on Ta": {"energy_in_the_laboratory_eV": 486, "eV_Å²": {"r²SCAN": 786.0, "ZBL": 882.0}}, "Ta on Cd": {"energy_in_the_laboratory_eV": 783, "eV_Å²": {"r²SCAN": 1270.0, "ZBL": 1420.0}}}}, {"energy_eV": 1000, "area_Å²": {"r²SCAN": 2.0, "LDA": 1.99, "PBE0": 2.0, "ωB97M-V": 2.0, "Hartree–Fock": 2.0, "ZBL": 2.2, "Kr–C": 1.97, "Molière": 2.28}, "formulas'_errors_in_%_of_r²SCAN's_area": {"ZBL": 10.2, "Kr–C": -1.4, "Molière": 14.2}, "nuclear_stopping": {"Cd on Ta": {"energy_in_the_laboratory_eV": 1621, "eV_Å²": {"r²SCAN": 1530.0, "ZBL": 1690.0}}, "Ta on Cd": {"energy_in_the_laboratory_eV": 2610, "eV_Å²": {"r²SCAN": 2470.0, "ZBL": 2720.0}}}}, {"energy_eV": 3000, "area_Å²": {"r²SCAN": 1.13, "LDA": 1.13, "PBE0": 1.13, "ωB97M-V": 1.13, "Hartree–Fock": 1.13, "ZBL": 1.23, "Kr–C": 1.12, "Molière": 1.32}, "formulas'_errors_in_%_of_r²SCAN's_area": {"ZBL": 9.0, "Kr–C": -1.4, "Molière": 16.9}, "nuclear_stopping": {"Cd on Ta": {"energy_in_the_laboratory_eV": 4864, "eV_Å²": {"r²SCAN": 2600.0, "ZBL": 2840.0}}, "Ta on Cd": {"energy_in_the_laboratory_eV": 7829, "eV_Å²": {"r²SCAN": 4190.0, "ZBL": 4570.0}}}}]}, "electronic_states": {"about": "In r²SCAN. The screening is the energy as a share of the bare nuclei's repulsion. The spin is the excess of electrons with one spin over those with the other, or 2S. Where S² is well over S(S + 1), the determinant mixes several spin states, and its spin needn't be the true ground state's. Other methods' spins are given where their lowest configuration's differs. A dipole is positive if the second atom's end is. The next configuration's energy is over the lowest's, and is given only where one that was run lies within 1 eV. It has to differ in its numbers of σ, π, δ or φ electrons, or of doubly filled orbitals.", "values": [{"distance_Å": 0.4, "screening": 0.0622, "electrons": "43 σ, 50 π, 24 δ, 4 φ", "spin": 1, "S²": 1.78, "highest_filled_level_eV": -4.89, "dipole_D": 0.37, "spin_in_other_methods": {"LDA": 3, "PBE0": 3, "ωB97M-V": 3, "Hartree–Fock": 3}, "next_configuration_eV": 0.17, "starts_tried": 16}, {"distance_Å": 0.45, "screening": 0.0482, "electrons": "43 σ, 50 π, 24 δ, 4 φ", "spin": 3, "S²": 3.76, "highest_filled_level_eV": -4.22, "dipole_D": 0.82, "next_configuration_eV": 0.64, "starts_tried": 21}, {"distance_Å": 0.5, "screening": 0.0379, "electrons": "43 σ, 50 π, 24 δ, 4 φ", "spin": 3, "S²": 3.76, "highest_filled_level_eV": -3.73, "dipole_D": 2.1, "next_configuration_eV": 0.59, "starts_tried": 23}, {"distance_Å": 0.6, "screening": 0.0245, "electrons": "44 σ, 50 π, 23 δ, 4 φ", "spin": 5, "S²": 8.76, "highest_filled_level_eV": -4.06, "dipole_D": -0.79, "next_configuration_eV": 0.3, "starts_tried": 25}, {"distance_Å": 0.7, "screening": 0.0164, "electrons": "44 σ, 50 π, 23 δ, 4 φ", "spin": 3, "S²": 3.77, "highest_filled_level_eV": -4.22, "dipole_D": 4.19, "spin_in_other_methods": {"Hartree–Fock": 5}, "next_configuration_eV": 0.53, "starts_tried": 25}, {"distance_Å": 0.8, "screening": 0.0109, "electrons": "44 σ, 50 π, 23 δ, 4 φ", "spin": 3, "S²": 3.77, "highest_filled_level_eV": -3.77, "dipole_D": 3.77, "spin_in_other_methods": {"Hartree–Fock": 5}, "next_configuration_eV": 0.24, "starts_tried": 25}, {"distance_Å": 0.9, "screening": 0.00739, "electrons": "45 σ, 50 π, 22 δ, 4 φ", "spin": 5, "S²": 8.76, "highest_filled_level_eV": -4.61, "dipole_D": 1.14, "spin_in_other_methods": {"ωB97M-V": 3}, "next_configuration_eV": 0.0, "starts_tried": 22}, {"distance_Å": 1.0, "screening": 0.00509, "electrons": "45 σ, 50 π, 22 δ, 4 φ", "spin": 5, "S²": 8.76, "highest_filled_level_eV": -4.75, "dipole_D": 1.58, "next_configuration_eV": 0.27, "starts_tried": 22}, {"distance_Å": 1.1, "screening": 0.00356, "electrons": "45 σ, 50 π, 22 δ, 4 φ", "spin": 5, "S²": 8.76, "highest_filled_level_eV": -4.91, "dipole_D": 2.2, "next_configuration_eV": 0.57, "starts_tried": 17}, {"distance_Å": 1.2, "screening": 0.00252, "electrons": "45 σ, 50 π, 22 δ, 4 φ", "spin": 5, "S²": 8.76, "highest_filled_level_eV": -4.99, "dipole_D": 2.77, "next_configuration_eV": 0.88, "starts_tried": 17}, {"distance_Å": 1.3, "screening": 0.00179, "electrons": "45 σ, 50 π, 22 δ, 4 φ", "spin": 5, "S²": 8.76, "highest_filled_level_eV": -4.96, "dipole_D": 3.08, "starts_tried": 17}, {"distance_Å": 1.4, "screening": 0.00128, "electrons": "45 σ, 50 π, 22 δ, 4 φ", "spin": 5, "S²": 8.76, "highest_filled_level_eV": -4.76, "dipole_D": 3.06, "starts_tried": 17}, {"distance_Å": 1.5, "screening": 0.000915, "electrons": "45 σ, 50 π, 22 δ, 4 φ", "spin": 5, "S²": 8.76, "highest_filled_level_eV": -4.64, "dipole_D": 2.81, "starts_tried": 16}, {"distance_Å": 1.6, "screening": 0.000654, "electrons": "45 σ, 50 π, 22 δ, 4 φ", "spin": 5, "S²": 8.76, "highest_filled_level_eV": -4.48, "dipole_D": 2.46, "starts_tried": 17}, {"distance_Å": 1.8, "screening": 0.00033, "electrons": "45 σ, 50 π, 22 δ, 4 φ", "spin": 5, "S²": 8.76, "highest_filled_level_eV": -3.93, "dipole_D": 1.73, "next_configuration_eV": 0.71, "starts_tried": 17}, {"distance_Å": 2.0, "screening": 0.000155, "electrons": "45 σ, 50 π, 22 δ, 4 φ", "spin": 5, "S²": 8.76, "highest_filled_level_eV": -3.61, "dipole_D": 1.04, "spin_in_other_methods": {"ωB97M-V": 3}, "next_configuration_eV": 0.46, "starts_tried": 17}, {"distance_Å": 2.2, "screening": 6.08e-05, "electrons": "45 σ, 50 π, 22 δ, 4 φ", "spin": 5, "S²": 8.76, "highest_filled_level_eV": -3.43, "dipole_D": 0.49, "spin_in_other_methods": {"ωB97M-V": 3, "CCSD(T)": 3}, "next_configuration_eV": 0.14, "starts_tried": 20}, {"distance_Å": 2.4, "screening": 1.1e-05, "electrons": "46 σ, 50 π, 21 δ, 4 φ", "spin": 5, "S²": 8.76, "highest_filled_level_eV": -3.64, "dipole_D": 1.05, "spin_in_other_methods": {"LDA": 3, "ωB97M-V": 3, "CCSD(T)": 3}, "next_configuration_eV": 0.01, "starts_tried": 20}, {"distance_Å": 2.6, "screening": -1.5e-05, "electrons": "46 σ, 50 π, 21 δ, 4 φ", "spin": 5, "S²": 8.77, "highest_filled_level_eV": -3.6, "dipole_D": 1.02, "spin_in_other_methods": {"LDA": 3, "ωB97M-V": 3, "CCSD(T)": 3}, "next_configuration_eV": 0.07, "starts_tried": 21}, {"distance_Å": 2.8, "screening": -2.38e-05, "electrons": "46 σ, 50 π, 21 δ, 4 φ", "spin": 5, "S²": 8.77, "highest_filled_level_eV": -3.54, "dipole_D": 0.95, "spin_in_other_methods": {"LDA": 3, "PBE0": 3, "ωB97M-V": 3, "MP2": 3, "CCSD(T)": 3}, "next_configuration_eV": 0.05, "starts_tried": 21}]}, "convergence_with_the_basis": [{"distance_Å": 0.5, "r²SCAN_eV": {"double_zeta": 3856.8, "triple_zeta": 3821.6, "quadruple_zeta": 3811.2}, "triple_over_quadruple_in_%": 0.3}, {"distance_Å": 1.0, "r²SCAN_eV": {"double_zeta": 262.4, "triple_zeta": 256.6, "quadruple_zeta": 254.8}, "triple_over_quadruple_in_%": 0.7}, {"distance_Å": 1.5, "r²SCAN_eV": {"double_zeta": 31.33, "triple_zeta": 30.79, "quadruple_zeta": 30.53}, "triple_over_quadruple_in_%": 0.8}, {"distance_Å": 2.0, "r²SCAN_eV": {"double_zeta": 4.027, "triple_zeta": 3.919, "quadruple_zeta": 3.898}, "triple_over_quadruple_in_%": 0.5}], "against_VASP": {"about": "How close VASP's PAW files can come. These are other runs than those above: r²SCAN without spin and with Fermi smearing of 0.3 eV, for the pair and its atoms, so that both codes treat spin and occupations alike. The values are free energies. VASP had its PBE-made files, a cubic box of 11 Å and the stated cutoff. Its error is against PySCF with all electrons, and includes those of its frozen cores, its overlapping spheres, its cutoff and its box, and that of PySCF's basis. The box's reached 3.5% in tests with Cs, at 3 eV. VASP's error is given as a percentage only where the all-electron repulsion is over 3 eV. A null is a run that didn't converge or finish, as VASP's may not where its spheres overlap far.", "values": [{"distance_Å": 1.1, "all_electrons_eV": 163.1, "VASP_eV": {"Cd and Ta at 400 eV": 74.62, "Cd and Ta_pv at 400 eV": 153.3, "Cd_sv_GW and Ta_sv_GW at 900 eV": 176.3}, "error_in_%": {"Cd and Ta at 400 eV": -54.3, "Cd and Ta_pv at 400 eV": -6.0, "Cd_sv_GW and Ta_sv_GW at 900 eV": 8.1}}, {"distance_Å": 1.2, "all_electrons_eV": 105.9, "VASP_eV": {"Cd and Ta at 400 eV": 51.94, "Cd and Ta_pv at 400 eV": 104.4, "Cd_sv_GW and Ta_sv_GW at 900 eV": 112.7}, "error_in_%": {"Cd and Ta at 400 eV": -51.0, "Cd and Ta_pv at 400 eV": -1.4, "Cd_sv_GW and Ta_sv_GW at 900 eV": 6.5}}, {"distance_Å": 1.3, "all_electrons_eV": 69.64, "VASP_eV": {"Cd and Ta at 400 eV": 37.7, "Cd and Ta_pv at 400 eV": 71.6, "Cd_sv_GW and Ta_sv_GW at 900 eV": 72.68}, "error_in_%": {"Cd and Ta at 400 eV": -45.9, "Cd and Ta_pv at 400 eV": 2.8, "Cd_sv_GW and Ta_sv_GW at 900 eV": 4.4}}, {"distance_Å": 1.4, "all_electrons_eV": 46.26, "VASP_eV": {"Cd and Ta at 400 eV": 28.01, "Cd and Ta_pv at 400 eV": 48.6, "Cd_sv_GW and Ta_sv_GW at 900 eV": 47.48}, "error_in_%": {"Cd and Ta at 400 eV": -39.4, "Cd and Ta_pv at 400 eV": 5.1, "Cd_sv_GW and Ta_sv_GW at 900 eV": 2.7}}, {"distance_Å": 1.5, "all_electrons_eV": 30.94, "VASP_eV": {"Cd and Ta at 400 eV": 20.59, "Cd and Ta_pv at 400 eV": 32.63, "Cd_sv_GW and Ta_sv_GW at 900 eV": 31.45}, "error_in_%": {"Cd and Ta at 400 eV": -33.4, "Cd and Ta_pv at 400 eV": 5.5, "Cd_sv_GW and Ta_sv_GW at 900 eV": 1.6}}, {"distance_Å": 1.6, "all_electrons_eV": 20.75, "VASP_eV": {"Cd and Ta at 400 eV": 15.04, "Cd and Ta_pv at 400 eV": 21.83, "Cd_sv_GW and Ta_sv_GW at 900 eV": 20.99}, "error_in_%": {"Cd and Ta at 400 eV": -27.5, "Cd and Ta_pv at 400 eV": 5.2, "Cd_sv_GW and Ta_sv_GW at 900 eV": 1.2}}, {"distance_Å": 1.8, "all_electrons_eV": 9.194, "VASP_eV": {"Cd and Ta at 400 eV": 7.68, "Cd and Ta_pv at 400 eV": 9.625, "Cd_sv_GW and Ta_sv_GW at 900 eV": 9.256}, "error_in_%": {"Cd and Ta at 400 eV": -16.5, "Cd and Ta_pv at 400 eV": 4.7, "Cd_sv_GW and Ta_sv_GW at 900 eV": 0.7}}, {"distance_Å": 2.0, "all_electrons_eV": 3.764, "VASP_eV": {"Cd and Ta at 400 eV": 3.459, "Cd and Ta_pv at 400 eV": 3.959, "Cd_sv_GW and Ta_sv_GW at 900 eV": 3.771}, "error_in_%": {"Cd and Ta at 400 eV": -8.1, "Cd and Ta_pv at 400 eV": 5.2, "Cd_sv_GW and Ta_sv_GW at 900 eV": 0.2}}, {"distance_Å": 2.2, "all_electrons_eV": 1.209, "VASP_eV": {"Cd and Ta at 400 eV": 1.168, "Cd and Ta_pv at 400 eV": 1.299, "Cd_sv_GW and Ta_sv_GW at 900 eV": 1.212}}, {"distance_Å": 2.4, "all_electrons_eV": 0.052, "VASP_eV": {"Cd and Ta at 400 eV": 0.057, "Cd and Ta_pv at 400 eV": 0.102, "Cd_sv_GW and Ta_sv_GW at 900 eV": 0.063}}]}, "run_times": ["a free atom's levels in PySCF, in r²SCAN and then Hartree–Fock, to choose its frozen core, 2 runs (1 atoms): 3 to 37 s each on 16 vCPUs (AMD EPYC).", "all-electron runs of a free atom in PySCF: a search of its configurations in r²SCAN, and then LDA, PBE0, ωB97M-V, Hartree–Fock, MP2 and CCSD(T), 2 runs (1 atoms): 19 to 388 s each on 16 vCPUs (Intel Xeon).", "all-electron runs of the pair at each distance in PySCF: a search of its configurations in r²SCAN, and then LDA, PBE0, ωB97M-V, Hartree–Fock, MP2 and CCSD(T) (2 atoms): 12,001 s on 32 vCPUs (Intel Xeon).", "a search of the pair's configurations, in all-electron Hartree–Fock in PySCF (2 atoms): 7,251 s on 32 vCPUs (Intel Xeon).", "all-electron runs of a free atom in PySCF, from each high-spin filling of its s and d orbitals: r²SCAN, LDA, PBE0, ωB97M-V, Hartree–Fock, MP2 and CCSD(T) (1 atoms): 281 s on 16 vCPUs (Intel Xeon).", "all-electron r²SCAN single points without spin in PySCF, of the pair and its atoms (2 atoms): 563 s on 16 vCPUs (AMD EPYC)."]}